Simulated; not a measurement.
{"formula": "CaEu2UO6", "space_group": "P2_1/c", "property": "relaxed structure and formation energy", "method": {"name": "r²SCAN", "program": "dft", "known_error": "On compounds of Pa to Cm in our tests, with or without rVV10, it missed over 50 measured formation enthalpies by 0.07 to 0.08 eV per atom and 147 volumes by 2.2% on average. Its competing phases and elements may have used any of our builds. Put on one zero, their energies agreed within 0.13 meV per atom in nine of ten, but about one magnetic run in fifty ended in another state."}, "notes": ["A learned potential took the relaxation's first steps, and DFT finished it. No distortion of lower symmetry was looked for, except any that an order of spins or orbitals brings, so the crystal may be unstable against one.", "The values with spin–orbit coupling rest on a further run, with no atom moved and the spins started along c. All the others leave it out. With Pa to Cm we haven't tested the coupling's effect on the formation energy against measurement, and it can differ much between functionals and between programs.", "The hull is built from a list of measured and predicted phases of these elements, in the same method. Most of those were relaxed by a learned potential and then loosely by DFT, which in a few left the potential's cell as it was.", "In our tests the cohesive energies of Th to Cm missed by up to 1 eV per atom.", "A label such as O1 counts that element's sites, in the structure's order.", "Our list of phases has no other structure of this formula, so none was compared.", "r²SCAN can make the volume of a compound of divalent Eu 5% too small. It also binds trivalent Eu too weakly, by about 0.6 eV for each Eu atom beyond its usual error, in our test against measurement.", "A partly filled 5f shell has several states in r²SCAN, and a calculation can end in one that is up to 0.1 eV per atom above the lowest, with another gap and another ranking of the magnetic orders.", "The moments on uranium are the spins alone, without the orbital moment, which opposes the spin and is usually as large or larger. The real moments on uranium, and their order, may be quite different, or they may vanish.", "Uranium has no stable isotope, so this crystal is radioactive.", "r²SCAN can give a metal moments that are too large, or that the real one lacks, and can choose the wrong order."], "caution": "Some of these results are doubtful; see the notes after them.", "structure": {"cell": {"a": 5.827, "b": 6.054, "c": 10.207, "beta": 124.17}, "sites": [["Ca", "2a", 0, 0, 0], ["Eu", "4e", 0.2282, 0.0543, 0.7448], ["U", "2d", 0.5, 0, 0.5], ["O", "4e", 0.1442, 0.182, 0.4418], ["O", "4e", 0.2396, 0.7098, 0.4224], ["O", "4e", 0.3919, 0.0624, 0.2626]], "relaxed_in": "r²SCAN", "before_relaxation": {"source": "a guess, made by putting other elements into another crystal's structure, and relaxing or resizing it with learned potentials", "space_group": "P2_1/c", "cell": {"a": 5.847, "b": 6.042, "c": 10.228, "beta": 124.43}, "sites": [["Ca", "2a", 0, 0, 0], ["Eu", "4e", 0.2264, 0.0542, 0.7453], ["U", "2d", 0.5, 0, 0.5], ["O", "4e", 0.1461, 0.1859, 0.4394], ["O", "4e", 0.2357, 0.7122, 0.4212], ["O", "4e", 0.3944, 0.0625, 0.2641]]}}, "values": {"formation_energy_eV_per_atom": -3.451, "energy_above_hull_meV_per_atom": 6, "cohesive_energy_eV_per_atom": 6.35, "band_gap_eV": 0.0, "states_at_fermi_level_per_eV_per_atom": 1.1, "unenhanced_sommerfeld_coefficient_mJ_per_K2_per_mol_of_atoms": 2.59, "density_g_per_cm3": 7.56, "volume_Å3_per_atom": 14.89, "magnetic_order": "ferromagnetic", "kind_of_order_is_decided_in_this_method": false, "net_moment_μB_per_formula_unit": 14.0, "formation_energy_with_spin_orbit_eV_per_atom": -3.476, "band_gap_with_spin_orbit_eV": 0.0, "states_at_fermi_level_with_spin_orbit_per_eV_per_atom": 1.15, "dimensions_of_bonding": 3, "is_polar": false, "nearest_neighbours_Å": {"U–O": 2.12, "Ca–O": 2.31, "Eu–O": 2.37}, "neighbours": {"Ca": "6 O (2 at 2.31, 2 at 2.33 and 2 at 2.38 Å) [CaO₆ octahedron, angles 84 to 96°]", "Eu": "8 O at 2.37 to 3.20 Å [1 more O at 3.64 Å]", "U": "6 O (2 at 2.12, 2 at 2.16 and 2 at 2.17 Å) [UO₆ octahedron, angles 87 to 93°]", "O1": "1 U at 2.12 Å, 1 Ca at 2.31 Å and 3 Eu (1 at 2.40, 1 at 2.82 and 1 at 2.95 Å)", "O2": "1 U at 2.16 Å, 1 Ca at 2.33 Å and 3 Eu (1 at 2.39, 1 at 2.67 and 1 at 3.20 Å)", "O3": "1 U at 2.17 Å, 2 Eu at 2.37 and 2.48 Å and 1 Ca at 2.38 Å"}, "shortest_distances_of_other_pairs_Å": {"Ca–Eu": 3.4, "Eu–U": 3.46}, "lowest_mixture_of_other_formulas": [{"formula": "Eu3UO6", "space_group": "R-3", "share_of_atoms": 0.667, "formation_energy_eV_per_atom": -3.474, "structure_is_by_analogy": true}, {"formula": "Ca3UO6", "space_group": "R-3", "share_of_atoms": 0.333, "formation_energy_eV_per_atom": -3.422, "structure_is_from": "the Materials Project"}], "energy_above_that_mixture_meV_per_atom": 6}, "notes_on_the_results": {"notes": ["The states at the Fermi level are averaged over about 0.1 eV. Its bands overlap so little that this average may be what gives it most of them, so they and the Sommerfeld coefficient are only rough.", "Through its 6 O, Ca shares faces with 2 Eu, edges with 4 Eu, and corners with 2 Eu and 6 U. Through its 8 O, Eu shares faces with 1 Ca and 1 U, edges with 2 Ca, 4 Eu and 2 U, and corners with 1 Ca, 6 Eu and 1 U. Through its 6 O, U shares faces with 2 Eu, edges with 4 Eu, and corners with 6 Ca and 2 Eu.", "The formation energy is relative to fcc Ca, distorted bcc Eu (antiferromagnetic in r²SCAN), α-U and O₂ molecules.", "The relaxed crystal is itself among the listed phases, one built by analogy with a form of Sr₂CaUO₆.", "Its Eu has a moment of about 6 μB, which marks it as trivalent, or nearly so. The real trivalent ion has no moment in its ground state, since its orbital moment, which is left out here, cancels its spin. r²SCAN also puts its one empty majority-spin 4f level at or just above the Fermi level, which closes any real gap or makes it far too narrow.", "The magnetic order is undecided, since the lowest states are too close to rank with confidence.", "Any gap is under 0.05 eV, as the valence and conduction bands touch or nearly do. r²SCAN puts europium's filled 4f states too high, which often closes a gap, and then makes its magnetic order unreliable. In that functional the crystal's electrons nearly fill whole bands, so the real one may well be a semiconductor. r²SCAN puts the filled 5f levels of uranium too high and the empty ones too low, which can close a gap, and then makes its magnetic order unreliable. Such salts are usually insulators, so the real crystal may well have a gap."]}, "run_times": {"relaxation_and_ground_state": ["The learned potential PET-OMat, first guess at the structure, which DFT may not use (20 atoms): 7 s on 4 vCPUs (Intel Xeon).", "r²SCAN single point (20 atoms, 36 k-points, spin-polarised): 53 s on 4 vCPUs (Intel Xeon).", "r²SCAN single point, 23 runs (spin-polarised): from 25 s (20 atoms, 96 k-points, light settings) to 3.0 min (20 atoms, 288 k-points) on 16 vCPUs (Intel Xeon), summing to 27 min.", "r²SCAN relaxation, with its SCF unconverged (20 atoms, 140 k-points, spin-polarised): 5.2 min on 16 vCPUs (Intel Xeon).", "r²SCAN relaxation (20 atoms, 140 k-points, spin-polarised, 9 steps): 33 min on 32 vCPUs (Intel Xeon).", "r²SCAN single point with band energies, 2 runs (20 atoms, 288 k-points, spin-polarised): 2.2 min (bands at 10 k-points) and 2.4 min (bands at 224 k-points) on 16 vCPUs (Intel Xeon).", "r²SCAN single point with density of states (20 atoms, 75 k-points, 600-point k-mesh for the density of states, spin-polarised): 43 s on 16 vCPUs (Intel Xeon).", "r²SCAN+SOC single point with density of states (20 atoms, 75 k-points, 600-point k-mesh for the density of states): 5.5 min on 16 vCPUs (Intel Xeon).", "Together these used 29 vCPU-hours."]}}